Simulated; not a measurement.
{"formula": "GaN", "space_group": "F-43m", "property": "band gap under pressure", "method": {"name": "r²SCAN, from cells of slightly less and more volume with the shape and atoms relaxed, at 0 K", "program": "dft", "known_error": "In our tests of r²SCAN on nine mostly stiff crystals without moments, the gap's dE/d ln V was on average 1.0 eV from the measured one and its dE/dP 7 meV per GPa, though a soft crystal's error per GPa can be many times that."}, "notes": ["The remaining notes are on the crystal's structure and ground state.", "The gap in r²SCAN is typically 20 to 30% too narrow, by our tests."], "values": {"gap_slope_with_pressure_meV_per_GPa": 34.2, "gap_slope_with_log_volume_eV": -6.72, "least_direct_gap_slope_with_log_volume_eV": -6.72, "hydrostatic_bulk_modulus_GPa": 197}, "measured": ["Measured on GaN (4-coordinated): bulk modulus 189 GPa.", "Measured on GaN (wurtzite, P63mc): bulk modulus 210 GPa (300 K, adiabatic, from the measured elastic constants).", "Measured on GaN (wurtzite, P63mc): bulk modulus 203 GPa.", "Measured: pressure slope of the gap 43 meV/GPa (zincblende)."], "structure": {"cell": {"a": 4.498}, "sites": [["Ga", "4a", 0, 0, 0], ["N", "4c", 0.25, 0.25, 0.25]], "relaxed_in": "r²SCAN", "starting_structure": "a calculated one from the Open Quantum Materials Database"}, "ground_state": {"method": "r²SCAN", "program": "dft", "energy_above_hull_meV_per_atom": 7, "band_gap_eV": 2.17, "magnetic_order": "none"}, "notes_on_the_results": {"notes": ["With 2% less and more volume (steps of 0.02 in ln V), and the shape and atoms relaxed, the pressure changes by +4.11 and −3.77 GPa, which is a bulk modulus of 197 GPa.", "The r²SCAN gap changes by +134 meV when squeezed and by −135 meV when stretched, so dE/d ln V is −6.72 eV and dE/dP is 34.2 meV per GPa.", "The gap stays direct, so the least direct gap has nearly the same slope.", "The remaining notes are on the crystal's structure and ground state.", "The crystal lies 7 meV per atom above another structure of this formula, one from the Materials Project in space group P6_3mc."]}, "run_times": {"this_property": ["r²SCAN relaxation in a fixed cell, 3 runs (2 atoms, 12×12×12 k-mesh, 1 step): 2 to 3 s each on 4 vCPUs (AMD EPYC), summing to 8 s.", "r²SCAN single point with band energies, 3 runs (2 atoms, 7×7×7 k-mesh, bands at 47 k-points): 2 s each on 4 vCPUs (AMD EPYC), summing to 6 s.", "Together these used 56 vCPU-seconds."]}}